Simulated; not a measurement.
{"formula": "C14H14BrF3O2", "space_group": "P-1", "property": "relaxed structure and formation energy", "method": {"name": "r²SCAN+rVV10", "program": "dft", "known_error": "On molecular and organic crystals with hydrogen in our tests, none with a Hubbard U, it put 14 formation energies 0.1 eV per atom below their measured enthalpies, and made volumes 5% too small, on average. Its competing phases and elements may have used any of our builds. Put on one zero, their energies agreed within 0.13 meV per atom in nine of ten, but about one magnetic run in fifty ended in another state."}, "notes": ["The hull is built from a list of measured and predicted phases of these elements, in the same method. Most of those were relaxed by a learned potential and then loosely by DFT, which in a few left the potential's cell as it was.", "The formation energy leaves out zero-point energy, which matters with so much hydrogen.", "The cohesive energy is relative to free atoms, and not to free molecules.", "An organic compound can lie far above the hull and still keep, since its bonds change only over high barriers.", "The groups are judged by their atoms' distances, and leave out bonds to metals.", "A label such as C1 counts that element's sites, in the structure's order.", "The formation energy is relative to graphite, H₂ molecules, O₂ molecules, solid Br₂ and F₂ molecules.", "Our list of phases has no other structure of this formula, so none was compared.", "In a crystal of molecules, the gap in r²SCAN+rVV10 was typically 35 to 45% narrower than by G₀W₀ in our tests."], "values": {"formation_energy_eV_per_atom": -0.352, "energy_above_hull_meV_per_atom": 226, "cohesive_energy_eV_per_atom": 4.78, "band_gap_eV": 3.83, "gap_is_direct": false, "least_direct_gap_eV": 3.88, "density_g_per_cm3": 1.79, "volume_Å3_per_atom": 9.61, "magnetic_order": "none", "covalent_groups_of_non_metals_per_formula_unit": {"C14H14BrF3O2": 1}, "dimensions_of_bonding": 0, "is_polar": false, "nearest_neighbours_Å": {"H–O": 0.98, "C–H": 1.08, "C–C": 1.34, "C–F": 1.34, "C–O": 1.36, "C–Br": 1.9}, "neighbours": {"C1, C5 and C6": "2 H at 1.09 to 1.10 Å (106 to 107° apart) and 2 C at 1.50 to 1.55 Å (C–C–C 109 to 113°)", "C2": "3 C (2 at 1.40 and 1 at 1.50 Å)", "C3, C4, C8 and C13": "1 H at 1.08 to 1.09 Å and 2 C at 1.38 to 1.40 Å (C–C–C 118 to 121°)", "C7": "2 H at 1.09 and 1.10 Å (109° apart), 1 O at 1.45 Å and 1 C at 1.51 Å (O–C–C 111°)", "C9": "3 C (1 at 1.34, 1 at 1.50 and 1 at 1.51 Å)", "C10": "2 C at 1.38 and 1.39 Å (122° apart) and 1 Br at 1.90 Å", "C11": "1 H at 1.08 Å, 1 C at 1.34 Å and 1 O at 1.36 Å (C–C–O 126°)", "C12": "1 O at 1.41 Å and 3 C (1 at 1.51, 1 at 1.54 and 1 at 1.55 Å)", "C14": "3 F (1 at 1.34 and 2 at 1.35 Å) and 1 C at 1.54 Å", "H1, H2, H3, H4, H5, H6, H7, H8, H9, H10, H11, H12 and H13": "1 C at 1.08 to 1.10 Å", "H14": "1 O at 0.98 Å, facing 1 O at 1.88 Å (O–H···O 168°)", "O1": "2 C at 1.36 and 1.45 Å (116° apart)", "O2": "1 H at 0.98 Å and 1 C at 1.41 Å", "Br": "1 C at 1.90 Å", "F1, F2 and F3": "1 C at 1.34 to 1.35 Å"}, "lowest_mixture_of_other_formulas": [{"formula": "C", "share_of_atoms": 0.368}, {"formula": "CH4", "space_group": "I-43m", "share_of_atoms": 0.221, "formation_energy_eV_per_atom": -0.258, "structure_is_from": "the Materials Project"}, {"formula": "(H3O)(HF)3F", "space_group": "P-1", "share_of_atoms": 0.162, "formation_energy_eV_per_atom": -1.541, "structure_is_from": "the Materials Project"}, {"formula": "(H3O)Br", "space_group": "R3m", "share_of_atoms": 0.147, "formation_energy_eV_per_atom": -0.827, "structure_is_from": "the Materials Project"}, {"formula": "(H3O)(HF)F", "space_group": "P2_1/c", "share_of_atoms": 0.103, "formation_energy_eV_per_atom": -1.46, "structure_is_from": "the Materials Project"}], "energy_above_that_mixture_meV_per_atom": 226}, "structure": {"cell": {"a": 7.963, "b": 8.962, "c": 10.384, "alpha": 95.22, "beta": 111.57, "gamma": 104.5}, "sites": [["C", "2i", 0.0023, 0.0849, 0.293], ["C", "2i", 0.0258, 0.3776, 0.8394], ["C", "2i", 0.0257, 0.5277, 0.2588], ["C", "2i", 0.0962, 0.5409, 0.681], ["C", "2i", 0.107, 0.6971, 0.0966], ["C", "2i", 0.107, 0.0393, 0.2067], ["C", "2i", 0.1412, 0.1571, 0.4438], ["C", "2i", 0.2031, 0.3542, 0.8767], ["C", "2i", 0.2308, 0.9464, 0.2839], ["C", "2i", 0.2711, 0.5146, 0.7201], ["C", "2i", 0.2751, 0.9506, 0.4218], ["C", "2i", 0.2833, 0.8297, 0.2031], ["C", "2i", 0.3273, 0.4222, 0.8177], ["C", "2i", 0.3896, 0.9126, 0.1189], ["H", "2i", 0.005, 0.9685, 0.1035], ["H", "2i", 0.0318, 0.7443, 0.0069], ["H", "2i", 0.0709, 0.8319, 0.7515], ["H", "2i", 0.0558, 0.613, 0.6039], ["H", "2i", 0.1055, 1.019, 0.7082], ["H", "2i", 0.0731, 0.1876, 0.5118], ["H", "2i", 0.1632, 0.5087, 0.2892], ["H", "2i", 0.1602, 0.6105, 0.0565], ["H", "2i", 0.1906, 0.1444, 0.1862], ["H", "2i", 0.247, 0.2822, 0.9537], ["H", "2i", 0.2512, 0.2628, 0.4493], ["H", "2i", 0.3478, 0.8751, 0.4799], ["H", "2i", 0.4635, 0.4021, 0.846], ["H", "2i", 0.5237, 0.8349, 0.354], ["O", "2i", 0.2352, 0.0472, 0.5081], ["O", "2i", 0.4044, 0.7556, 0.2915], ["Br", "2i", 0.4362, 0.6061, 0.635], ["F", "2i", 0.2887, 0.9867, 0.027], ["F", "2i", 0.4315, 0.8093, 0.0425], ["F", "2i", 0.446, 0.9792, 0.7941]], "relaxed_in": "r²SCAN+rVV10", "before_relaxation": {"source": "a measured one from the Crystallography Open Database", "space_group": "P-1", "cell": {"a": 7.954, "b": 9.552, "c": 10.695, "alpha": 97.61, "beta": 110.44, "gamma": 104.17}, "sites": [["C", "2i", 0.0151, 0.0888, 0.2994], ["C", "2i", 0.0215, 0.3696, 0.8379], ["C", "2i", 0.0295, 0.5409, 0.252], ["C", "2i", 0.0872, 0.525, 0.6916], ["C", "2i", 0.1056, 0.7037, 0.0992], ["C", "2i", 0.1129, 0.0358, 0.2124], ["C", "2i", 0.1541, 0.1537, 0.445], ["C", "2i", 0.1995, 0.3536, 0.868], ["C", "2i", 0.2274, 0.9448, 0.2832], ["C", "2i", 0.2624, 0.5068, 0.7221], ["C", "2i", 0.2696, 0.951, 0.415], ["C", "2i", 0.2787, 0.8309, 0.2008], ["C", "2i", 0.3188, 0.4211, 0.8107], ["C", "2i", 0.3855, 0.9075, 0.1214], ["H", "2i", 0.0194, 0.9764, 0.1231], ["H", "2i", 0.034, 0.7421, 0.0258], ["H", "2i", 0.0385, 0.8367, 0.7363], ["H", "2i", 0.0485, 0.5835, 0.6312], ["H", "2i", 0.0869, 0.9941, 0.7043], ["H", "2i", 0.0913, 0.1895, 0.4995], ["H", "2i", 0.1467, 0.526, 0.2738], ["H", "2i", 0.1479, 0.6296, 0.0585], ["H", "2i", 0.1945, 0.1207, 0.1986], ["H", "2i", 0.2394, 0.2955, 0.9285], ["H", "2i", 0.2541, 0.2379, 0.4483], ["H", "2i", 0.3286, 0.8842, 0.4515], ["H", "2i", 0.4371, 0.4082, 0.8325], ["H", "2i", 0.4994, 0.829, 0.3383], ["O", "2i", 0.2349, 0.0466, 0.5032], ["O", "2i", 0.4008, 0.7645, 0.2862], ["Br", "2i", 0.4219, 0.5956, 0.6395], ["F", "2i", 0.283, 0.9658, 0.0278], ["F", "2i", 0.4383, 0.8107, 0.0512], ["F", "2i", 0.459, 0.9836, 0.7966]]}}, "measured": ["Measured at 298 K: a = 7.954 Å, b = 9.552 Å, c = 10.695 Å, α = 97.61°, β = 110.44° and γ = 104.17° (Crystal Structure Report Archive 98, 2000; COD 1519275). The relaxed volume is 8.8% smaller. In the measured cell, the relaxed fractional coordinates put every atom but H within 0.22 Å of its measured place, and every H within 0.44 Å. A measured place of H is often rough, above all where it was found with X-rays, which hardly see H and put it too near the atom that it is bonded to."], "notes_on_the_results": {"notes": ["DFT reaches this structure both by itself and after a learned potential has taken the relaxation's first steps. No distortion of lower symmetry was looked for, except any that an order of spins or orbitals brings, so the crystal may be unstable against one.", "Its volume ends 9% smaller and its cell's b ends 6% shorter than in the measured structure from which it began. The calculation leaves out thermal and zero-point expansion.", "The strongest bonds, judged by their lengths, form separate C₁₄H₁₄O₂BrF₃ groups, and the shortest contact between those is H–O at 1.88 Å. Between atoms other than H it is O–O at 2.84 Å.", "No moments survive from a start with parallel spins.", "The band gap is indirect, from the zone-boundary point k = (0.5, −0.5, 0) to the zone-boundary point k = (0, 0, 0.5). The least direct gap lies at a point near k = (0, 0.21, −0.42). Here k is in the reciprocal axes of the conventional cell."]}, "run_times": {"relaxation_and_ground_state": ["The learned potential PET-MAD, first guess at the structure, which DFT may not use (68 atoms): 35 s on 4 vCPUs (AMD EPYC).", "r²SCAN+rVV10 single point, 2 runs (68 atoms, 18 k-points, spin-polarised): 28 to 34 s each on 16 vCPUs (Intel Xeon).", "r²SCAN+rVV10 relaxation, 5 runs (68 atoms): from 8 s (18 k-points, 2 steps) to 96 s (72 k-points, 2 steps) on 16 vCPUs, summing to 3.1 min.", "r²SCAN+rVV10 single point with band energies, 2 runs (68 atoms, 18 k-points): 13 s (bands at 44 k-points) and 39 s (bands at 78 k-points) on 16 vCPUs.", "Together these used 82 vCPU-minutes."]}}